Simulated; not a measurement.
{"formula": "SrNbO3", "space_group": "Pnma", "property": "Bader charges", "method": {"name": "r²SCAN, with Bader's analysis of the density", "program": "our DFT code", "known_error": "In our tests on over 100 crystals, our DFT code's and VASP's mean charges of an element differed by 0.01 e in the median, and by about 0.3 e at most, in perchlorates, where our DFT code's match a calculation with all the electrons."}, "notes": ["A Bader charge is not an oxidation state: in a salt it's usually smaller, and in an alloy it also counts how the atoms share the space.", "Our own script averages the atoms' charges, and gives any maximum of the density on a bond between two like atoms of a non-metal or metalloid to those atoms.", "Electrons between the atoms, as in an electride, count as an atom's unless the density has a maximum there."], "structure": {"cell": {"a": 5.694, "b": 8.063, "c": 5.699}, "sites": [["Sr", "4c", 0.0125, 0.25, 0.5008], ["Nb", "4a", 0, 0, 0], ["O", "4c", 0.4965, 0.25, 0.4665], ["O", "8d", 0.2257, 0.5171, 0.2744]], "relaxed_in": "r²SCAN", "starting_structure": "a measured one from the Crystallography Open Database"}, "values": {"mean_charges_e": {"Sr": 1.62, "Nb": 2.48, "O": -1.37}, "mean_basin_volumes_Å3": {"Sr": 16.3, "Nb": 9.8, "O": 13.1}}, "ground_state": {"method": "r²SCAN", "program": "our DFT code", "energy_above_hull_meV_per_atom": 0, "magnetic_order": "none"}, "run_times": {"this_property": ["Our DFT code, r²SCAN single point with Bader charges (20 atoms, 350 k-points): 17 s on 16 vCPUs (Intel Xeon)."]}}